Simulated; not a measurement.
{"material": "amorphous Sb₃₀Si₁₅Se₅₅", "family": "infrared chalcogenide glasses", "design": {"base": "Se", "second": "Si", "second_percent": 15, "third": "Sb", "third_percent": 30, "fourth": null, "fourth_percent": 0}, "nominal_atomic_percent": {"Sb": 30.0, "Se": 55.0, "Si": 15.0}, "method": "One cell of this glass, which learned potentials quenched from the melt and DFT then relaxed. One cell's values scatter about the glass's. The melts were cooled under a load, which was chosen to bring six trial glasses near their measured densities. So fast a quench leaves more disorder than a real glass has, and the composition may really crystallise or unmix. VASP then calculated the cells in r²SCAN+rVV10 at one k-point, without spin. A cell counts as relaxed if no force is over 0.15 eV/Å. A learned potential proposes how the ions follow a strain or a field, and directions in which it slides are pinned. That can leave one cell's modulus a fifth too high. The moduli are Voigt's averages, an upper bound. Neighbours are counted within 0.4 Å of the sum of their covalent radii but not across four-membered rings, and their means are over the atoms. The mean bond length averages each kind of bond's median. The formation energy is from the elements' crystals and molecules, whose runs had their own cutoff and k-meshes, with no correction. The electrons' responses are plain r²SCAN's. The spectrum is of independent electrons on a finer mesh, with the empty bands raised by HSE06's shift. Tauc's line is fitted where α is 100,000 to 400,000 per cm. The index is at 1550 nm, from that spectrum alone. The index leaves out the defects' absorption, below the Tauc gap or under 0.25 eV in r²SCAN. A nearly gapless cell's index can be a fifth from the others'.", "check_against_measurements": {"summary": "Against measurements on chalcogenide films and glasses, this method's mean error, and its root-mean-square error in a change, were: density 3% low and 4% (32 cases, and 1 with no value); Young's modulus 14% low and 20% (32 cases); index 7% high and 11% (18 cases); dielectric constant κ 4% high and 24% (8 cases, and 2 with no value); Tauc gap 22% low and 29% (27 cases). Over amorphous materials of all sorts, they were 1% high and 2% for 50 bond lengths, and 1% high and 13% for 53 coordination numbers. Between like materials the Tauc gap did no better than predicting no change. There were too few cases to judge dielectric constant κ. No formation energy or thermal conductivity was compared.", "properties": {"density": {"bar": "met", "least_change_taken_as_resolved": "10%"}, "Young's modulus": {"bar": "missed, with an error in a change of 20%, against a bar of 13% and 44% for predicting no change", "least_change_taken_as_resolved": "22%"}, "refractive index": {"bar": "missed, with an error in a change of 11%, against a bar of 3.5% and 22% for predicting no change", "least_change_taken_as_resolved": "13%"}, "mean bond length": {"bar": "missed, with an error in a change of 2.7% among films, against a bar of 2% and 22% for predicting no change", "least_change_taken_as_resolved": "4%"}, "mean coordination number": {"bar": "missed, with an error in a change of 13% (15% among films), against a bar of 10% and 69% for predicting no change", "least_change_taken_as_resolved": "17%"}}, "failed": {"Tauc gap, between like materials": "an error in a change of 29%, against a bar of 9% and 24% for predicting no change"}}, "atoms_in_the_cell": {"Sb": 30, "Se": 55, "Si": 15}, "density_g_per_cm3": 4.594, "youngs_modulus_gpa": 19.371, "mean_coordination": 2.64, "mean_bond_length_angstrom": 2.526, "formation_energy_ev_per_atom": -0.246, "static_dielectric_constant": 17.737, "refractive_index": 3.003, "tauc_gap_ev": 1.367, "bulk_modulus_gpa": 15.637, "shear_modulus_gpa": 7.487, "electronic_dielectric_constant": 8.39, "hse06_gap_between_levels_at_gamma_ev": 0.992, "failures": [], "structure_from_the_learned_potential": {"cubic_cell_side_angstrom": 14.459, "positions_angstrom": {"Sb": [[4.372, 0.992, 0.514], [1.368, 1.911, 10.541], [13.757, 2.934, 1.02], [10.943, 11.932, 0.447], [7.787, 5.874, 8.78], [2.654, 1.673, 6.536], [13.769, 10.602, 8.085], [13.638, 2.547, 8.524], [10.097, 0.781, 7.755], [14.397, 3.938, 4.392], [0.263, 0.279, 7.174], [9.939, 2.399, 10.17], [13.644, 0.081, 4.519], [5.965, 4.613, 2.952], [9.785, 5.928, 0.709], [1.165, 4.094, 7.055], [1.043, 12.698, 9.014], [4.403, 3.926, 0.605], [11.012, 12.535, 8.916], [7.725, 13.89, 8.773], [5.55, 11.78, 5.354], [7.241, 3.094, 9.352], [6.323, 13.074, 12.19], [11.953, 2.45, 4.787], [5.661, 13.145, 2.871], [2.419, 14.098, 12.227], [5.632, 9.603, 13.703], [1.648, 10.119, 6.36], [9.973, 1.262, 13.942], [8.433, 11.275, 5.058]], "Se": [[13.252, 2.097, 12.991], [8.43, 2.549, 6.259], [0.577, 11.37, 4.206], [4.741, 0.946, 12.285], [4.089, 8.979, 11.688], [7.448, 5.895, 6.218], [1.828, 0.65, 0.049], [1.651, 11.215, 0.838], [0.657, 7.411, 11.585], [13.563, 5.358, 14.439], [0.16, 10.995, 11.904], [13.372, 8.845, 0.223], [4.405, 4.088, 5.067], [2.329, 8.769, 8.94], [10.857, 11.431, 12.335], [10.383, 5.185, 8.486], [6.27, 4.233, 11.614], [6.065, 9.207, 8.43], [4.895, 12.343, 10.103], [13.145, 13.954, 10.585], [1.178, 7.924, 3.013], [11.538, 9.514, 3.371], [9.244, 13.741, 4.863], [12.964, 13.49, 14.324], [13.603, 7.025, 8.102], [4.18, 7.777, 5.761], [4.576, 5.711, 8.544], [11.784, 8.377, 11.257], [3.468, 1.751, 9.084], [12.211, 12.134, 6.651], [4.336, 10.304, 3.192], [6.303, 1.223, 3.511], [2.927, 12.186, 7.207], [9.944, 4.782, 12.79], [8.67, 7.518, 3.613], [2.633, 7.701, 14.344], [11.84, 6.129, 5.095], [9.817, 8.487, 0.088], [12.722, 4.722, 10.777], [11.418, 2.585, 2.175], [4.752, 12.052, 13.987], [2.225, 4.489, 1.918], [6.015, 14.255, 6.82], [1.795, 4.089, 11.93], [3.14, 13.727, 3.202], [9.322, 0.321, 11.58], [7.204, 5.916, 0.243], [8.564, 11.552, 8.089], [9.027, 13.654, 0.681], [1.128, 1.698, 3.721], [7.398, 10.244, 11.798], [10.289, 8.648, 6.947], [7.667, 2.35, 0.141], [4.94, 7.016, 2.616], [8.149, 10.885, 2.241]], "Si": [[5.538, 10.162, 10.415], [13.675, 8.978, 12.417], [2.462, 11.556, 2.977], [10.585, 8.007, 4.774], [2.79, 6.685, 1.939], [1.102, 9.01, 0.985], [9.544, 9.152, 2.246], [7.505, 0.735, 5.34], [12.879, 12.49, 12.259], [5.174, 5.795, 6.318], [7.783, 4.216, 13.271], [11.481, 6.714, 7.283], [4.145, 7.967, 8.031], [14.042, 4.188, 12.557], [13.273, 6.886, 10.377]]}}, "structure_relaxed_by_dft": {"cubic_cell_side_angstrom": 14.491, "positions_angstrom": {"Sb": [[4.361, 1.056, 0.558], [1.38, 1.955, 10.626], [13.691, 2.933, 1.088], [10.826, 11.987, 0.442], [7.948, 5.758, 8.71], [2.72, 1.673, 6.609], [13.941, 10.66, 8.161], [13.732, 2.585, 8.671], [10.264, 0.579, 7.761], [0.017, 3.966, 4.509], [0.284, 0.32, 7.247], [10.081, 2.292, 10.109], [13.565, 0.163, 4.638], [6.008, 4.638, 2.87], [9.727, 5.905, 0.576], [1.236, 4.107, 7.16], [1.138, 12.815, 9.087], [4.357, 3.986, 0.572], [11.051, 12.439, 8.965], [7.832, 13.871, 8.737], [5.549, 11.796, 5.423], [7.411, 2.951, 9.12], [6.328, 13.042, 12.317], [11.969, 2.625, 4.913], [5.633, 13.11, 2.892], [2.427, 14.11, 12.3], [5.47, 9.603, 13.793], [1.724, 10.178, 6.38], [9.836, 1.281, 13.988], [8.42, 11.249, 4.973]], "Se": [[13.242, 2.137, 13.062], [8.461, 2.556, 6.143], [0.522, 11.471, 4.318], [4.711, 0.935, 12.368], [4.03, 8.99, 11.699], [7.547, 6.0, 6.168], [1.827, 0.566, 0.105], [1.56, 11.272, 0.918], [0.67, 7.499, 11.652], [13.54, 5.372, 0.061], [0.116, 11.08, 11.996], [13.348, 8.867, 0.263], [4.514, 4.066, 5.027], [2.378, 8.688, 8.929], [10.838, 11.466, 12.353], [10.532, 5.044, 8.195], [6.287, 4.055, 11.422], [6.128, 9.213, 8.514], [4.949, 12.386, 10.157], [13.144, 14.01, 10.63], [1.152, 7.954, 3.069], [11.513, 9.676, 3.325], [9.287, 13.685, 4.761], [12.873, 13.548, 14.393], [13.702, 7.086, 8.131], [4.244, 7.765, 5.767], [4.76, 5.677, 8.529], [11.84, 8.489, 11.256], [3.506, 1.825, 9.157], [12.314, 12.08, 6.698], [4.199, 10.301, 3.346], [6.346, 1.147, 3.465], [2.999, 12.274, 7.263], [9.885, 4.69, 12.711], [8.857, 7.406, 3.528], [2.599, 7.769, 14.424], [12.214, 6.373, 5.016], [9.843, 8.479, 0.011], [12.702, 4.826, 10.842], [11.376, 2.701, 2.33], [4.589, 12.087, 14.02], [2.215, 4.504, 1.957], [6.094, 14.253, 6.8], [1.742, 4.154, 11.998], [3.134, 13.78, 3.244], [9.227, 0.362, 11.643], [7.144, 5.962, 0.05], [8.611, 11.509, 8.073], [8.85, 13.654, 0.609], [1.103, 1.688, 3.816], [7.333, 10.29, 11.963], [10.347, 8.624, 6.91], [7.536, 2.417, 0.128], [4.956, 7.03, 2.577], [8.049, 10.786, 2.19]], "Si": [[5.532, 10.185, 10.483], [13.694, 9.051, 12.494], [2.39, 11.621, 3.047], [10.715, 8.064, 4.713], [2.772, 6.716, 1.976], [1.038, 9.057, 1.046], [9.56, 9.13, 2.179], [7.583, 0.698, 5.295], [12.841, 12.566, 12.316], [5.281, 5.796, 6.28], [7.693, 4.199, 13.15], [11.623, 6.736, 7.216], [4.24, 7.941, 8.054], [14.007, 4.246, 12.631], [13.333, 6.97, 10.415]]}}, "run_times": ["melt and quench on a learned NEP in LAMMPS, and an anneal on PET-MAD-S 1.6, 6 runs (100 atoms): 1,060 to 1,101 s each on 4 vCPUs (AMD EPYC).", "r²SCAN+rVV10 relaxation in VASP, 6 runs (100 atoms): 448 to 1,162 s each on 16 vCPUs (AMD EPYC, Intel Xeon).", "r²SCAN response to a field in VASP, 4 runs (100 atoms): 1,586 to 3,000 s each on 16 vCPUs (AMD EPYC, Intel Xeon).", "r²SCAN+rVV10 force constants in VASP, 4 runs (100 atoms): 415 to 773 s each on 16 vCPUs (AMD EPYC, Intel Xeon).", "r²SCAN+rVV10 elastic constants in VASP, 6 runs (100 atoms): 534 to 988 s each on 16 vCPUs (AMD EPYC, Intel Xeon).", "HSE06 levels in VASP, 4 runs (100 atoms): 116 to 187 s each on 16 vCPUs (AMD EPYC, Intel Xeon).", "r²SCAN optical spectrum in VASP, 4 runs (100 atoms): 555 to 697 s each on 16 vCPUs (AMD EPYC)."]}